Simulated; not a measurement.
{"formula": "CuAs2O4", "space_group": "P4_2/mbc", "property": "the optical frequencies, with the atoms that move in each", "method": {"name": "lattice dynamics at Γ, starting from the crystal as relaxed in BEEF-vdW", "program": "VASP 6.6.1", "run_in": "BEEF-vdW", "as_run": ["VASP calculated the vibrations at Γ from displacements in BEEF-vdW, for the relaxed crystal, in its magnetic order."], "in_general": "The harmonic frequencies at the zone centre of the primitive cell are calculated in the ground state's own method and magnetic order, for a metal or an insulator. They leave out the longitudinal shift, anharmonicity and the rest of the zone, so they can't show that a crystal is stable. Against 15 or more crystals' measurements, r²SCAN's and HSE06's highest frequency was typically 2 or 3% off, more if soft. Our DFT code gives the force constants, or VASP the forces on displaced atoms, from which our own scripts take them. The scripts impose the crystal's symmetry and the acoustic sum rule, and find the modes."}, "notes": ["VASP calculated the vibrations at Γ from displacements in BEEF-vdW, for the relaxed crystal, in its magnetic order."], "values": {"lowest_optical_vibration_at_Γ_in_cm⁻¹": 20, "highest_vibration_at_Γ_without_the_longitudinal_shift_in_cm⁻¹": 716}, "structure": {"cell": {"a": 9.166, "c": 5.688}, "sites": [["Cu", "4d", 0, 0.5, 0.25], ["As", "8h", 0.1543, 0.214, 0], ["O", "8g", 0.2165, 0.7165, 0.25], ["O", "8h", 0.1125, 0.4058, 0]], "relaxed_in": "BEEF-vdW", "starting_structure": "a measured one from the Crystallography Open Database"}, "notes_on_the_results": {"notes": ["Optical vibrations at Γ in cm⁻¹, each with the element that has the largest share of its kinetic energy: 20 (72% As), 35 (×2, 55% As), 38 (77% O), 46 (×2, 56% Cu), 49 (66% As), 51 (73% As), 54 (×2, 65% As), 63 (69% O), 95 (×2, 71% Cu), 102 (×2, 73% O), 102 (61% As), 113 (×2, 59% O), 117 (64% As), 118 (67% As), 120 (69% As), 150 (43% O), 154 (47% O), 162 (52% As), 166 (×2, 61% As), 172 (×2, 63% Cu), 174 (58% As), 185 (47% O), 194 (45% O), 228 (×2, 37% O), 232 (69% As), 240 (74% As), 244 (×2, 62% O), 252 (×2, 53% As), 270 (67% O), 285 (61% O), 336 (50% O), 338 (×2, 82% O), 351 (55% O), 368 (×2, 39% O), 381 (42% O), 385 (×2, 99% O), 389 (47% O), 394 (×2, 82% O), 395 (85% O), 395 (70% O), 397 (85% O), 405 (×2, 73% O), 411 (76% O), 450 (80% O), 455 (×2, 75% O), 481 (81% O), 496 (76% O), 497 (76% O), 513 (×2, 88% O), 521 (99% O), 526 (100% O), 531 (×2, 93% O), 556 (90% O), 564 (91% O), 635 (×2, 89% O), 687 (×2, 90% O), 694 (90% O), 694 (91% O), 710 (90% O), 716 (90% O). In a polar crystal these are the transverse frequencies.", "Each element's frequency in cm⁻¹, if one of its atoms moved in every primitive cell, all in step, with the other atoms held, as a root mean square over sites and directions: Cu 231, As 258 and O 427. The root mean square of all the frequencies at Γ, with the three acoustic ones as zero, is 362 cm⁻¹."]}, "run_times": {"this_calculation": ["VASP, BEEF-vdW forces in one displaced cell for Γ phonons, 16 runs (28 atoms, 54 k-points, spin-polarised): 13 to 38 min each on 16 vCPUs, summing to 5.8 h."]}}